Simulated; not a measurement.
{"formula": "MgIr2Zn3Ge2", "space_group": "P3m1", "property": "orbital make-up of the electronic states", "method": {"name": "r²SCAN, with Löwdin's projections of the states", "program": "our DFT code", "known_error": "In our tests on 61 crystals, our DFT code and VASP agreed within 0.05 eV on a centre and 1 point on a share nine times in ten, but another choice of orbitals often changes a share by 10 to 60% of itself, and typically moves a centre by 0.1 eV, or by 0.3 for an early metal's d and 0.7 for a metal's p."}, "notes": ["Our DFT code projects the states on free atoms' orbitals, made orthogonal by Löwdin's method, and our own script averages over energy, so counts and shares are approximate.", "A shell's centre is the mean energy of the middle 80% of its filled states, over all its element's atoms, and its marks are the means around their 10% and 90% points. Its count includes its share of the bonds, so a formally empty shell has one too.", "In our tests against measurement (in arXiv:1505.05245 and arXiv:2007.11150), r²SCAN put the d states of Zn and Cd 1.6 to 3.2 eV too high.", "Energies are from the Fermi level, and states are counted down to −12 eV, or −17 for Zn 3d, Ge 4s and Ge 4p. A shell may have gaps between its marks, so its centre is a mean and needn't be a level. Weight in a distant band can pull a mark far out, and the centre too.", "Densities of states are of both spins, and are converged to about 5%, except beside narrow peaks and in dips. Those at the Fermi level are averaged over about 0.1 eV, so beside a steep edge they take in its tail.", "The rest of the states lies in shells that aren't named, such as most elements' outer s, or in no orbital, as between the atoms. Most metals' empty p shells aren't projected on, so their neighbours' counts and shares take in part of that weight.", "These states are calculated without spin–orbit coupling, which would split Ir 5d."], "structure": {"cell": {"a": 4.181, "c": 8.345}, "sites": [["Mg", "1a", 0, 0, 0], ["Ir", "1a", 0, 0, 0.3288], ["Ir", "1b", "1/3", "2/3", 0.8232], ["Zn", "1a", 0, 0, 0.6427], ["Zn", "1b", "1/3", "2/3", 0.1547], ["Zn", "1b", "1/3", "2/3", 0.5056], ["Ge", "1c", "2/3", "1/3", 0.3207], ["Ge", "1c", "2/3", "1/3", 0.8189]], "relaxed_in": "r²SCAN", "starting_structure": "a calculated one from the Open Quantum Materials Database"}, "values": {"filled_shells": {"Ir 5d": {"electrons_per_atom": 8.4, "centre_eV": -3.2, "lower_mark_eV": -5.8, "upper_mark_eV": -1.3}, "Zn 3d": {"electrons_per_atom": 10.0, "centre_eV": -7.44, "lower_mark_eV": -7.8, "upper_mark_eV": -6.8}, "Ge 4s": {"electrons_per_atom": 1.6, "centre_eV": -9.55, "lower_mark_eV": -11.2, "upper_mark_eV": -4.0}, "Ge 4p": {"electrons_per_atom": 3.3, "centre_eV": -4.11, "lower_mark_eV": -7.3, "upper_mark_eV": -0.7}}, "states_at_the_fermi_level_per_eV_per_atom": 0.17, "mean_states_per_eV_per_atom_in_ranges_from_the_fermi_level": {"−1.5 to 0 eV": 0.41, "−0.3 to 0 eV": 0.22, "0 to 0.3 eV": 0.16, "0 to 1.5 eV": 0.18}, "shares_at_the_fermi_level_percent": {"Ir 5d": 36, "Ge 4p": 36, "Ge 4s": 5, "Zn 3d": 1, "the rest": 22}, "states_at_the_fermi_level_per_eV_per_atom_of_its_element": {"Ir 5d": 0.25, "Zn 3d": 0.006, "Ge 4s": 0.035, "Ge 4p": 0.25}}, "ground_state": {"method": "r²SCAN", "program": "our DFT code", "energy_above_hull_meV_per_atom": 0, "magnetic_order": "none"}, "notes_on_the_results": {"notes": ["Within 1.5 eV of the Fermi level the density of states, per eV and atom and averaged over about 0.1 eV, is highest (0.55) at −0.55 eV. Within 1.5 eV of the Fermi level it is lowest (0.13) at +0.65 eV."]}, "run_times": {"this_property": ["Our DFT code, r²SCAN single point with density of states (8 atoms, 500 k-points, 2,592-point k-mesh for the density of states): 22 s on 16 vCPUs (AMD EPYC)."]}}